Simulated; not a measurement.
{"formula": "Na3Y2PuO6", "space_group": "C2/m", "property": "band gap", "method": {"name": "HSE06, without phonons or spin–orbit coupling", "program": "dft", "known_error": "We have no test on such magnets, and in our tests on four magnetic dioxides of actinides HSE06 missed the measured gap by 0.3 eV on average."}, "notes": ["Whether the gap is direct is judged in the zone of the magnetic cell, which is twice as large as the crystal's primitive cell and folds its bands.", "Spin–orbit coupling, which is left out, splits a partly filled f shell, and may change this gap markedly.", "The remaining notes are on the crystal's structure and ground state.", "A partly filled 5f shell has several states in r²SCAN, and a calculation can end in one that is up to 0.1 eV per atom above the lowest, with another gap and another ranking of the magnetic orders.", "r²SCAN puts the filled 5f levels of plutonium too high and the empty ones too low, so the real gap may be much wider than r²SCAN's, as it was by 1.5 to 2 eV in our tests of three dioxides.", "r²SCAN can choose the wrong magnetic order, or give one to a crystal that really has none."], "caution": "The crystal's structure or ground state is in some doubt; see the notes after the results.", "structure": {"cell": {"a": 5.99, "b": 10.319, "c": 5.869, "beta": 110.07}, "sites": [["Na", "2a", 0, 0, 0], ["Na", "4g", 0, 0.3302, 0], ["Y", "4h", 0, 0.1661, 0.5], ["Pu", "2d", 0, 0.5, 0.5], ["O", "4i", 0.2295, 0, 0.7163], ["O", "8j", 0.2432, 0.3293, 0.7141]], "relaxed_in": "r²SCAN", "starting_structure": "a calculated one from the Alexandria database"}, "values": {"band_gap_eV": 2.95, "gap_type": "direct", "least_direct_gap_eV": 2.95, "band_gap_with_spin_orbit_eV": null}, "ground_state": {"method": "r²SCAN", "program": "dft", "energy_above_hull_meV_per_atom": 17, "band_gap_eV": 1.17, "band_gap_with_spin_orbit_eV": 1.06, "magnetic_order": "antiferromagnetic"}, "notes_on_the_results": {"notes": ["HSE06 with spin–orbit coupling isn't set up here for magnets. The change that the coupling makes in r²SCAN would leave a gap of 2.84 eV, but what it does to this partly filled shell there needn't hold in HSE06.", "The remaining notes are on the crystal's structure and ground state.", "The ground state's moments on plutonium are the spins alone, without the orbital moments that spin–orbit coupling brings. The real moments on plutonium, and their order, may be quite different, or they may vanish."]}, "run_times": {"this_property": ["HSE06 single point with band energies, 2 runs (24 atoms, 18 k-points, bands at 6 k-points, spin-polarised): 13 to 31 min each on 16 vCPUs (Intel Xeon).", "PBEsol+U single point, 2 runs (24 atoms, 12 k-points, spin-polarised): 23 s to 5.2 min each on 4 vCPUs (Intel Xeon).", "PBEsol+U search for the lowest filling of the orbitals (24 atoms, 12 k-points, spin-polarised, light settings): 3.2 min on 4 vCPUs (Intel Xeon).", "Together these used 12 vCPU-hours."]}}